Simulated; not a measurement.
{"formula": "LiMo3O8", "space_group": "C2/m", "property": "effective masses", "method": {"name": "r²SCAN+U without spin–orbit coupling or phonons, as the bare bands' conductivity masses, averaged over each edge's carriers at 300 K", "program": "The DFT code and BoltzTraP2 26.3.1"}, "notes": ["A carrier's mass is the harmonic mean over directions.", "The distance to the next band is the least at one k-point, among the states within 0.1 eV of the edge.", "The masses are averaged over magnetic domains.", "The moments are held in their order, which a real crystal may have lost at 300 K. Another order, even of nearly the same energy, can halve or double a heavy mass.", "Values are capped at 50 mₑ. A heavier mass is only rough, and the interpolation's noise can make it far too light.", "These masses can depend strongly on the U, and with the same U two codes differed by a quarter in one of our tests. Real carriers in such a crystal may hop as small polarons, which are left out.", "The remaining notes are on the crystal's structure and ground state.", "The gap in r²SCAN+U may be too narrow, but a U on Mo or W can also open a gap in a crystal that is really a metal.", "r²SCAN+U can choose the wrong magnetic order, or give one to a crystal that really has none."], "caution": "Some of these results are doubtful; see the notes after them.", "structure": {"cell": {"a": 8.811, "b": 5.821, "c": 6.436, "beta": 92.13}, "sites": [["Li", "2a", 0, 0, 0], ["Mo", "2c", 0, 0, 0.5], ["Mo", "4i", 0.3535, 0, 0.2481], ["O", "4i", 0.2338, 0, 0.4618], ["O", "4i", 0.2428, 0, 0.0239], ["O", "8j", 0.0274, 0.2468, 0.7405]], "relaxed_in": "r²SCAN+U (U = 2.7 eV on Mo)", "starting_structure": "a calculated one from the Alexandria database"}, "values": {"electron_mass_mₑ": 2.1, "electron_masses_by_direction_mₑ": {"along b": 1.1, "along a": 2.1, "normal to the ab plane": 16}, "electron_density_of_states_mass_mₑ": 2.8, "effective_density_of_conduction_states_at_300_K_per_cm3": 1.2e+20, "distance_to_the_next_conduction_band_of_its_spin_eV": 0.3, "hole_mass_mₑ": 7.4, "hole_masses_by_direction_mₑ": {"along a": 3.8, "along b": 7.8, "normal to the ab plane": "over 50"}, "hole_density_of_states_mass_mₑ": 9.7, "effective_density_of_valence_states_at_300_K_per_cm3": 7.6e+20, "distance_to_the_next_valence_band_of_its_spin_eV": 0.13}, "ground_state": {"method": "r²SCAN+U", "program": "dft", "energy_above_hull_meV_per_atom": 30, "magnetic_order": "antiferromagnetic"}, "notes_on_the_results": {"notes": ["Holes: 3.78 mₑ along a, 7.85 along b and 82 normal to the ab plane, with a harmonic mean of 7.42. Their density-of-states mass, with all bands and valleys, is 9.72 mₑ. At the edge's own wavevector, the next band of its spin lies 0.29 eV lower. Among the states within 0.1 eV of the edge, that vertical distance falls to about 0.13 eV.", "The magnetic cell is twice as large as the crystal's primitive cell. That folds the bands, so the next band can be the same one, brought from another wavevector.", "The remaining notes are on the crystal's structure and ground state.", "Learned potentials relaxed some other structures of this formula and put them higher, and DFT didn't calculate them, so one may still be lower."], "on_the_method": {"known_error": "We have no test on magnets or on bands as narrow as its holes', whose masses depend strongly on the functional and the U, and whose real carriers often hop as small polarons."}}, "run_times": {"this_property": ["r²SCAN+U single point with band energies, 5 runs (24 atoms, 144 k-points, spin-polarised): from 31 s (bands at 33 k-points) to 3.0 min (bands at 320 k-points) on 16 vCPUs, summing to 7.5 min.", "BoltzTraP2, band interpolation and Boltzmann transport (24 atoms, 12 bands, 385 irreducible k-points): 9 s on 4 vCPUs (AMD EPYC).", "Together these used 2.0 vCPU-hours."]}}